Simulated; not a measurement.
{"formula": "Sr6Ag2Ga", "space_group": "Fmmm", "property": "relaxed structure and formation energy", "method": {"name": "r²SCAN", "program": "dft", "known_error": "On layered and molecular crystals in our tests, it missed measured formation enthalpies by 0.09 eV per atom on average, and without dispersion forces made volumes 4% too large. Its competing phases and elements may have used any of our builds. Put on one zero, their energies agreed within 0.13 meV per atom in nine of ten, but about one magnetic run in fifty ended in another state."}, "notes": ["A learned potential took the relaxation's first steps, and DFT finished it. No distortion of lower symmetry was looked for, except any that an order of spins or orbitals brings, so the crystal may be unstable against one.", "The hull is built from a list of measured and predicted phases of these elements, in the same method. Most of those were relaxed by a learned potential and then loosely by DFT, which in a few left the potential's cell as it was.", "In our tests the cohesive energies of 22 transition metals missed by 0.4 eV per atom on average, and a compound carries its elements' errors in proportion.", "The states at the Fermi level are averaged over about 0.1 eV.", "A label such as Sr1 counts that element's sites, in the structure's order.", "The formation energy is relative to fcc Sr (ferromagnetic in r²SCAN, unlike the real metal; the moments lower that metal by about 8 meV per Sr atom), fcc Ag and α-Ga.", "Our list of phases has no other structure of this formula, so none was compared."], "caution": "Some of these results are doubtful; see the notes after them.", "values": {"formation_energy_eV_per_atom": -0.218, "energy_above_hull_meV_per_atom": 27, "cohesive_energy_eV_per_atom": 2.37, "band_gap_eV": 0.0, "states_at_fermi_level_per_eV_per_atom": 0.68, "unenhanced_sommerfeld_coefficient_mJ_per_K2_per_mol_of_atoms": 1.6, "density_g_per_cm3": 3.97, "volume_Å3_per_atom": 37.7, "magnetic_order": "none", "dimensions_of_bonding": 2, "is_polar": false, "nearest_neighbours_Å": {"Sr–Ag": 3.34, "Sr–Ga": 3.35}, "neighbours": {"Sr1": "2 Ag at 3.34 Å, 2 Ga at 3.36 Å and 5 Sr (1 at 3.75 and 4 at 3.94 Å)", "Sr2": "1 Ga at 3.35 Å, 3 Ag (2 at 3.37 and 1 at 3.41 Å) and 5 Sr (1 at 3.76, 2 at 3.94 and 2 at 3.98 Å)", "Ag": "8 Sr (2 at 3.34, 4 at 3.37 and 2 at 3.41 Å) [cube]", "Ga": "8 Sr (4 at 3.35 and 4 at 3.36 Å) [cube]"}, "shortest_distances_of_other_pairs_Å": {"Ag–Ga": 3.93}, "lowest_mixture_of_other_formulas": [{"formula": "Sr5Ag2", "space_group": "C2/c", "share_of_atoms": 0.722, "formation_energy_eV_per_atom": -0.168, "structure_is_from": "Alexandria"}, {"formula": "Sr8Ga7", "space_group": "P2_13", "share_of_atoms": 0.238, "formation_energy_eV_per_atom": -0.481, "structure_is_from": "the Materials Project"}, {"formula": "Sr3Ag2", "space_group": "R-3", "share_of_atoms": 0.04, "formation_energy_eV_per_atom": -0.236, "structure_is_from": "the Materials Project"}], "energy_above_that_mixture_meV_per_atom": 27}, "structure": {"cell": {"a": 5.586, "b": 14.483, "c": 16.776}, "sites": [["Sr", "8h", 0, 0.3705, 0], ["Sr", "16m", 0, 0.1298, 0.1656], ["Ag", "8i", 0, 0, 0.3353], ["Ga", "4a", 0, 0, 0]], "relaxed_in": "r²SCAN", "before_relaxation": {"source": "a calculated one from the Alexandria database", "space_group": "Fmmm", "cell": {"a": 5.618, "b": 14.324, "c": 16.907}, "sites": [["Sr", "8h", 0, 0.3682, 0], ["Sr", "16m", 0, 0.1321, 0.1655], ["Ag", "8i", 0, 0, 0.3348], ["Ga", "4a", 0, 0, 0]]}}, "notes_on_the_results": {"notes": ["The strongest bonds, judged by their lengths, form layers, and the shortest contact between those is Sr–Sr at 4.46 Å.", "No moments survive from a start with parallel spins.", "The Sr–Sr contact of 4.46 Å isn't counted as a bond, but is at most 5% longer than the bonds in Sr metal, so the crystal's bonding may well be three-dimensional after all."]}, "run_times": {"relaxation_and_ground_state": ["The learned potential PET-MAD, first guess at the structure, which DFT may not use (9 atoms): 15 s on 4 vCPUs (Intel Xeon).", "r²SCAN single point, 3 runs (9 atoms): from 13 s (160 k-points, light settings) to 31 s (160 k-points, spin-polarised, light settings) on 4 vCPUs (AMD EPYC), summing to 67 s.", "r²SCAN relaxation, 2 runs (9 atoms): 16 s (160 k-points, 5 steps) and 16 s (324 k-points, 2 steps) on 16 vCPUs (AMD EPYC).", "r²SCAN single point with band energies (9 atoms, 160 k-points, bands at 121 k-points): 19 s on 16 vCPUs (AMD EPYC).", "Together these used 19 vCPU-minutes."]}}